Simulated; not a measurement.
{"formula": "C13H8O3S", "space_group": "C2/c", "property": "Bader charges", "method": {"name": "r²SCAN+rVV10, with Bader's analysis of the density", "program": "our DFT code", "known_error": "In our tests on over 100 crystals, our DFT code's and VASP's mean charges of an element differed by 0.01 e in the median, and by about 0.3 e at most, in perchlorates, where our DFT code's match a calculation with all the electrons."}, "notes": ["Sites are numbered by element in the order of the structure's list, and are given only where an element's atoms differ by 0.05 e or more.", "A Bader charge is not an oxidation state: in a salt it's usually smaller, and in an alloy it also counts how the atoms share the space.", "Our own script averages the atoms' charges, and gives any maximum of the density on a bond between two like atoms of a non-metal or metalloid to those atoms.", "The remaining notes are on the crystal's structure and ground state.", "In a crystal of molecules, the gap in r²SCAN+rVV10 was typically 35 to 45% narrower than by G₀W₀ in our tests."], "structure": {"cell": {"a": 9.659, "b": 12.862, "c": 8.049, "beta": 105.42}, "sites": [["C", "4e", 0, 0.0485, 0.25], ["C", "8f", 0.1146, 0.0092, 0.6971], ["C", "8f", 0.1278, 0.1176, 0.7015], ["C", "8f", 0.1548, 0.3918, 0.3887], ["C", "8f", 0.1679, 0.5003, 0.8979], ["C", "8f", 0.2185, 0.0484, 0.1449], ["C", "8f", 0.2427, 0.167, 0.6613], ["H", "8f", 0.0661, 0.3525, 0.4209], ["H", "8f", 0.0896, 0.4532, 0.938], ["H", "8f", 0.2069, 0.132, 0.1357], ["H", "8f", 0.2528, 0.2508, 0.6681], ["O", "4e", 0, 0.1436, 0.25], ["O", "8f", 0.0676, 0.2602, 0.9031], ["S", "4e", 0, 0.7988, 0.25]], "relaxed_in": "r²SCAN+rVV10", "starting_structure": "a measured one from the Crystallography Open Database"}, "values": {"mean_charges_e": {"C": 0.03, "H": 0.1, "O": -1.29, "S": 2.66}, "charges_of_unlike_sites_e": {"C1": 1.03, "C2": -0.02, "C3": -0.23, "C4": -0.03, "C5": -0.02, "C6": -0.03, "C7": 0.0, "O1": -1.16, "O2": -1.36}, "mean_basin_volumes_Å3": {"C": 10.3, "H": 5.8, "O": 18.0, "S": 6.7}}, "ground_state": {"method": "r²SCAN+rVV10", "program": "our DFT code", "energy_above_hull_meV_per_atom": 260, "magnetic_order": "none"}, "notes_on_the_results": {"notes": ["The remaining notes are on the crystal's structure and ground state.", "Its volume ends 5% smaller than in the measured structure from which it began. The calculation leaves out thermal and zero-point expansion."]}, "run_times": {"this_property": ["Our DFT code, r²SCAN+rVV10 single point with Bader charges (50 atoms, 84 k-points): 31 s on 16 vCPUs (AMD EPYC)."]}}